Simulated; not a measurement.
{"formula": "Na2PdP", "space_group": "Cmcm", "property": "optical response and colour of a metal", "method": {"name": "r²SCAN", "program": "dft", "known_error": "In our tests on 21 metals, its reflectance near 633 nm missed the measured one by 4 percentage points in the median, but by 19 to 28 in copper, TiN and AuAl₂, and in an earlier test by 38 in VN."}, "notes": ["The spectrum is that of independent particles, without local fields or spin–orbit coupling. The free electrons' damping isn't calculated, but taken as 0.1 eV. The transitions between bands are smeared by 0.1 eV, and their lifetimes, which would smooth peaks and dips, are left out.", "A reflectance is a flat surface's at normal incidence, and the colour is that of its mirror reflection in daylight. They and ε are means over polarisations. The film is free-standing and has that mean ε, and the sunlight is AM1.5G. The sphere is far smaller than the wavelength, and a value for a range is a mean over photon energy. The dip is the lowest clear local minimum from 390 to 750 nm, and its place is only rough.", "These are the figures of the magnetic order that is given, and can change much with that order. The plasma energy and colour can be far off if the moments are false.", "The lowest plasmon is taken as the first energy at which ε₁ rises through zero with an ε₂ under 2, or under 5 if that zero is sharp. The strongest peak of energy loss can lie far higher."], "caution": "The crystal's structure or ground state is in some doubt; see the notes after the results.", "structure": {"cell": {"a": 8.623, "b": 6.854, "c": 5.48}, "sites": [["Na", "8g", 0.1759, 0.3521, 0.25], ["Pd", "4a", 0, 0, 0], ["P", "4c", 0, 0.727, 0.25]], "relaxed_in": "r²SCAN", "starting_structure": "a calculated one from the Open Quantum Materials Database"}, "values": {"unscreened_plasma_energy_of_free_electrons_eV": 2.68, "least_unscreened_plasma_energy_over_polarisations_eV": 1.19, "polarisation_of_plasmon_and_onset": "along c", "lowest_plasmon_eV": 1.33, "interband_onset_eV": null, "width_of_clear_window_above_plasmon_eV": 0.0, "reflectance_percent": {"450 nm": 25, "550 nm": 26, "633 nm": 35, "650 nm": 36}, "permittivity_at_633_nm": {"ε1": 2.7, "ε2": 5.3}, "dip_in_reflectance": {"wavelength_nm": 510, "reflectance_percent": 23}, "interband_ε2": {"0.5 eV": 17, "0.75 eV": 9.4, "1 eV": 4.6, "1.25 eV": 3.2, "1.5 eV": 4.3, "2 eV": 4.9, "3 eV": 6.2, "5 eV": 6.2}, "colour_CIELAB": {"L*": 59, "a*": 10, "b*": 4, "C*": 10}, "sunlight_absorbed_by_an_opaque_piece_percent": 67, "daylight_through_a_10_nm_film_percent": 65, "width_of_hyperbolic_range_eV": 0.44, "absorption_of_a_small_sphere_in_water_um2_per_um3": {"400 to 700 nm": 16, "700 to 1350 nm": 9.2}, "mean_interband_ε2_from_800_to_2500_nm": 6.8}, "ground_state": {"method": "r²SCAN", "program": "dft", "energy_above_hull_meV_per_atom": 31, "magnetic_order": "ferromagnetic", "kind_of_order_is_decided_in_this_method": false}, "notes_on_the_results": {"notes": ["The free electrons' plasma energy is 2.68 eV (1.2 along a, 2.6 along b and 3.6 along c). The plasmon is given for light polarised along c, where the crystal conducts best. With the transitions between bands, the lowest plasmon lies at 1.33 eV, where that polarisation's ε₁ rises through zero and ε₂, with the free electrons' part, is 4.2. With such a loss a zero counts only if its width is under a fifth of its energy, and this one's width is 0.26 eV, which depends on the assumed damping. By axis, the lowest plasmons are: none under 8 eV (a zero at 0.50 eV is too damped) along a, none under 8 eV (a zero at 1.10 eV is too damped) along b and 1.33 eV along c.", "Up to 8 eV, the mean ε₂ of the transitions between bands has local peaks of 7.7 at 1.7 eV and 7.2 at 4.0 eV. For light polarised along c, the ε₂ of the transitions between bands is already over 1 at 0.3 eV, the lowest energy that is looked at, so no onset is given. It is over 1 at the plasmon, so no clear window, in which it would stay under 1, opens there.", "At 633 nm, by axis, ε is 7.5 + 2.4i along a, 4.3 + 7.3i along b and −3.8 + 6.1i along c. Depending on the polarisation, it reflects 23% along a, 30% along b and 52% along c, a contrast of 29 points.", "Between 0.5 and 5 eV, a small sphere of it in water absorbs with its most prominent peak at 2.15 eV, where its cross-section for each volume is 22 μm² per μm³ and ε is −1.6 + 4.1i for the polarisation that absorbs most. By 5 eV that cross-section has risen further, to 72. The sphere's plasmon needs ε₁ near −3.5 and a small ε₂.", "From 0.76 eV to 1.20 eV the crystal is hyperbolic: ε₁ is negative for one polarisation and positive for another, and in both larger in size than ε₂. The loss matters least at 1.00 eV, where ε is 4.2 + 1.8i along a, −1.7 + 6.8i along b and −12 + 7.4i along c. Its lower end is set by the positive ε₁, and just beyond it ε is 2.7 + 2.8i along a. Its upper end is set by the negative ε₁, and just beyond it ε is −3.9 + 4.2i along c.", "The remaining notes are on the crystal's structure and ground state.", "The magnetic order is undecided, since the lowest states are too close to rank with confidence. DFT often gives a metal weak moments that the real one lacks, so this one's may not be real."]}, "run_times": {"this_property": ["r²SCAN single point with independent-particle optics (8 atoms, 576 k-points, 288-point k-mesh for the optics, 99 bands, k·p interpolation between the k-points, spin-polarised): 50 s on 16 vCPUs (Intel Xeon)."]}}